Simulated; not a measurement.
{"formula": "CdZrF6", "space_group": "Fm-3m", "property": "Seebeck coefficient against doping and temperature", "of": {"carriers": "electrons"}, "method": {"name": "Boltzmann equation at a constant relaxation time, on HSE06's bands with spin–orbit coupling, as our own script fitted them to its levels and r²SCAN's", "program": "The DFT code and BoltzTraP2 26.3.1", "known_error": "In our only tests with gaps over 1 eV in r²SCAN, on three oxides and TiCoSb, whose gaps reach 2.2 eV, it fell short of all 14 measured coefficients, typically by a third."}, "notes": ["BoltzTraP2 interpolated the bands from 76 k-points that symmetry leaves distinct, and misses further points near the edges by about 3 meV.", "Each mass is that of one parabolic band with as many electrons and the same conductivity or Seebeck coefficient.", "While one sign of carrier conducts, the coefficient depends on how the relaxation time changes with energy, and not on its length. The second set of values has scattering in proportion to the density of states, which in doped crystals missed measurements by more, nearly always falling short, and sometimes had the wrong sign.", "Doping only moves the Fermi level in the static crystal's bands, which is crude at 10²¹ per cm³. Phonon drag and polarons are left out, and whether the crystal can be so doped or so heated isn't calculated.", "The remaining notes are on the crystal's structure and ground state.", "The gap of a halide in r²SCAN is typically 25 to 35% too narrow, by our tests."], "values": {"net_doping_per_cm3": [1e+18, 1e+19, 1e+20, 1e+21], "seebeck_coefficient_microvolt_per_K": {"300 K": [-444, -250, -88, -26], "600 K": [-534, -337, -156, -51], "900 K": [-591, -394, -207, -76]}, "seebeck_coefficient_with_scattering_by_density_of_states_microvolt_per_K": {"300 K": [-395, -206, -58, -3], "600 K": [-484, -288, -112, -9], "900 K": [-537, -340, -155, -24]}, "conductivity_over_relaxation_time_1e18_per_ohm_m_s": {"300 K": [0.041, 0.41, 4.0, 37], "600 K": [0.039, 0.39, 3.8, 35], "900 K": [0.038, 0.38, 3.7, 29]}, "fermi_level_above_the_conduction_band_bottom_eV": {"300 K": [-0.07, 0.0, 0.11, 0.48], "600 K": [-0.19, -0.07, 0.09, 0.46], "900 K": [-0.34, -0.16, 0.05, 0.41]}, "conductivity_mass_in_electron_masses": {"300 K": [0.69, 0.69, 0.71, 0.77], "600 K": [0.71, 0.72, 0.74, 0.81], "900 K": [0.75, 0.75, 0.77, 0.96]}, "seebeck_mass_in_electron_masses": {"300 K": [0.68, 0.68, 0.67, 0.88], "600 K": [0.68, 0.68, 0.69, 0.85], "900 K": [0.71, 0.71, 0.73, 0.88]}, "highest_power_factor_over_relaxation_time_1e10_W_per_m_K2_s": {"300 K": 3.4, "600 K": 9.9, "900 K": 19}, "doping_at_that_power_factor_per_cm3": {"300 K": 4e+19, "600 K": 6e+20, "900 K": 5e+20}, "seebeck_coefficient_at_that_power_factor_microvolt_per_K": {"300 K": -137, "600 K": -69, "900 K": -110}, "with_a_coefficient_of_at_least_100_microvolt_per_K": {"highest_power_factor_over_relaxation_time_1e10_W_per_m_K2_s": {"600 K": 9.5}, "doping_at_that_power_factor_per_cm3": {"600 K": 3e+20}, "seebeck_coefficient_at_that_power_factor_microvolt_per_K": {"600 K": -102}}, "gap_of_these_bands_eV": 8.16}, "structure": {"cell": {"a": 8.463}, "sites": [["Cd", "4a", 0, 0, 0], ["Zr", "4b", 0.5, 0.5, 0.5], ["F", "24e", 0.2621, 0, 0]], "relaxed_in": "r²SCAN", "starting_structure": "a calculated one from the Open Quantum Materials Database"}, "ground_state": {"method": "r²SCAN", "program": "dft", "energy_above_hull_meV_per_atom": 37, "magnetic_order": "none"}, "notes_on_the_results": {"notes": ["The bands are r²SCAN's, corrected by a fit to HSE06's own levels at 52 k-points. Near the edges the fit misses a point that is left out of it by about 4 meV, on average.", "The bands have a gap of 8.16 eV, against a gap of 6.81 eV in r²SCAN with spin–orbit coupling.", "Within 0.3 eV of their bottom, the conduction bands have minima at Γ (one valley).", "The highest power factor is sought among the dopings of 10¹⁷ to 10²¹ per cm³ that give the coefficient the carriers' own sign, and leave the Fermi level within 0.5 eV of the gap. At 600 K its coefficient is under 100 μV/K in size, so the carriers' own conduction of heat would leave a poor thermoelectric."]}, "run_times": {"this_property": ["r²SCAN+SOC single point with band energies, 4 runs (8 atoms, 4×4×4 k-mesh): from 10 s (bands at 4 k-points) to 20 s (bands at 16 k-points) on 4 vCPUs (Intel Xeon), summing to 60 s.", "r²SCAN+SOC single point with band energies (8 atoms, 4×4×4 k-mesh, bands at 98 k-points): 31 s on 16 vCPUs (Intel Xeon).", "Gaussian-process model of a hybrid's correction to the bands, 3 runs: 1 to 2 s each on 4 vCPUs (AMD EPYC), summing to 4 s.", "HSE06+SOC single point with band energies, 2 runs (8 atoms, 3×3×3 k-mesh, light settings): 55 s (bands at 20 k-points) and 94 s (bands at 28 k-points) on 16 vCPUs (Intel Xeon).", "BoltzTraP2, band interpolation and Boltzmann transport (8 atoms, 14 bands, 76 irreducible k-points): 6 s on 4 vCPUs (AMD EPYC).", "BoltzTraP2, band interpolation and search for valleys (8 atoms, 14 bands, 76 irreducible k-points): 3 s on 4 vCPUs (AMD EPYC).", "Together these used 53 vCPU-minutes."]}}